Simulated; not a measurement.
{"formula": "Ba2YbCu3O7", "space_group": "Pmmm", "property": "surface energy and work function", "of": {"face": "(0 1 1)", "terminations": ["half a plane of Ba, with Cu at 0.15 Å beneath it as cut", "half a plane of Ba, with O at 0.58 Å beneath it as cut"]}, "method": {"name": "r²SCAN on a slab", "program": "dft", "known_error": "In our r²SCAN tests on four faces of Fe and Ni, work functions were 0.25 to 1.0 eV too low, and Fe's mean surface energy matched measurement; other magnets' are untested."}, "notes": ["Its f electrons can settle in other orbitals than the crystal's, which isn't checked directly. In our tests that moved a metal's surface energy by about 0.1 J/m², and made an oxide's far too high.", "The surface stress is rough: in our test on one face of a metal, it went from 0.8 to 1.9 N/m with the mesh and the thickness.", "The moments are sizes, for each element's outermost atoms, however deep those lie. Each is within a sphere whose radius is about 0.4 of its atom's shortest bond, so a change in that bond at the face changes the value by that alone.", "The cut leaves half of one plane on each side, and a face that ends in a whole plane can have very different values.", "The cut breaks 17.2 Ba–O (2.72 to 3.00 Å), 8.6 Cu–O (1.93 to 2.30 Å) and 4.3 Yb–O (2.38 Å) bonds per nm², for the two new faces together.", "The slab's two sides differ, so its energy and stress are their means, and any pair of numbers is in the order of the terminations.", "The slab is bare and stoichiometric. A learned potential (PET-OMat) chose its cut and starting positions, from which r²SCAN relaxed it, with its middle held. A reconstruction may have been missed, and no other thickness was tried.", "The values leave out spin–orbit coupling.", "The remaining notes are on the crystal's structure and ground state.", "r²SCAN binds trivalent Yb too weakly, by about 0.6 eV for each Yb atom beyond its usual error, and divalent YbCl₂ by 0.4, in our tests against measurement. It also puts Yb's filled 4f levels too high, which narrows the gap of a compound of divalent Yb or closes it. r²SCAN binds monovalent Cu in oxides too weakly against divalent Cu and the metal, by about 0.1 eV for each Cu atom in our test against measurement. So it makes Cu₂O unstable against CuO and Cu, though the real one is stable.", "r²SCAN can give a metal moments that are too large, or that the real one lacks, and can choose the wrong order."], "caution": "Some of these results are doubtful; see the notes after them.", "values": {"mean_surface_energy_J_per_m2": 1.13, "work_function_eV": [3.89, 4.08], "mean_tensile_surface_stress_averaged_over_directions_N_per_m": 1.7, "outer_atoms_move_out_from_slab_middle_A": [{"Ba": -0.06}, {"Ba": -0.05}], "moment_within_spheres_of_topmost_atoms_μB": [{"Cu": 0.39, "Yb": 0.88}, {"Cu": 0.44, "Yb": 0.82}], "their_moment_within_spheres_in_the_crystal_μB": [{"Cu": 0.41, "Yb": 0.88}, {"Cu": 0.0, "Yb": 0.88}]}, "structure": {"cell": {"a": 3.801, "b": 3.858, "c": 11.616}, "sites": [["Ba", "2q", 0, 0, 0.3173], ["Yb", "1a", 0, 0, 0], ["Cu", "1h", 0.5, 0.5, 0.5], ["Cu", "2t", 0.5, 0.5, 0.1427], ["O", "1d", 0.5, 0, 0.5], ["O", "2r", 0, 0.5, 0.1197], ["O", "2s", 0.5, 0, 0.12], ["O", "2t", 0.5, 0.5, 0.3406]], "relaxed_in": "r²SCAN", "starting_structure": "a calculated one from the Open Quantum Materials Database", "slab": {"atoms": 78, "thickness_A": 11.0, "surface_cell": {"a": 7.6, "b": 12.82, "gamma": 107.2}}}, "ground_state": {"method": "r²SCAN", "program": "dft", "energy_above_hull_meV_per_atom": 9, "magnetic_order": "antiferromagnetic"}, "notes_on_the_results": {"notes": ["The slab was started in the crystal's magnetic order, and no other was tried, but the spins of some Cu atoms near a face turned over.", "Another cut of this face gives 1.24 J/m², as the mean of its two sides.", "Another cut of this face gives 1.15 J/m².", "The remaining notes are on the crystal's structure and ground state.", "With an open 4f shell on Yb, the crystal may really have a gap: in our tests r²SCAN left none in NaYbS₂, to which HSE06 gave 2.2 eV.", "Spin–orbit coupling takes the ground state's density of states at the Fermi level from 0.20 to 0.13 per eV per atom."]}, "run_times": {"this_property": ["The learned potential PET-OMat, first guess at the structure, which DFT may not use (26 atoms): 12 s on 4 vCPUs (AMD EPYC).", "The learned potential PET-OMat, screening and relaxations of candidate slabs, 4 runs: from 44 s (at most 96 atoms, 1 face) to 3.6 min (at most 127 atoms, 5 faces) on 16 vCPUs (AMD EPYC), summing to 8.7 min.", "r²SCAN relaxation in a fixed cell, 5 runs (spin-polarised, cell with vacuum): from 1.7 min (26 atoms, 49 k-points, 5 steps) to 15 min (78 atoms, 15 k-points, 7 steps) on 16 vCPUs (AMD EPYC), summing to 50 min.", "r²SCAN single point, 8 runs (spin-polarised): from 1.9 min (26 atoms, 100 k-points, cell with vacuum) to 17 min (78 atoms, 40 k-points, cell with vacuum) on 16 vCPUs (AMD EPYC), summing to 71 min.", "Together these used 35 vCPU-hours.", "These runs were for 5 cuts of its faces together."]}}